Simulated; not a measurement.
{"formula": "TaAl3", "space_group": "I4/mmm", "property": "relaxed structure and ground state", "method": {"name": "RPBE", "program": "dft", "in_general": "The crystal is relaxed with density functional theory in a plane-wave PAW code, using RPBE, a GGA functional, with spin. DFT starts from a learned potential's guess (PET-MAD or PET-OMat) where that lies near the starting structure, and from the starting structure too where the guess goes far. A few collinear magnetic orders are tried wherever a moment survives, and the relaxation keeps the starting symmetry unless such an order lowers it. All this is at 0 K, for perfectly ordered crystals, without zero-point energy, spin–orbit coupling, a Hubbard U or long-range dispersion forces."}, "values": {"volume_Å3_per_atom": 16.24, "density_g_per_cm3": 6.7, "formation_energy_eV_per_atom": -0.309, "band_gap_eV": 0.0, "magnetic_order": "none"}, "structure": {"cell": {"a": 3.883, "c": 8.614}, "sites": [["Ta", "2a", 0, 0, 0], ["Al", "2b", 0, 0, 0.5], ["Al", "4d", 0, 0.5, 0.25]], "relaxed_in": "RPBE", "starting_structure": "a measured one from the Crystallography Open Database", "before_relaxation": {"space_group": "I4/mmm", "cell": {"a": 3.841, "c": 8.54}, "sites": [["Ta", "2a", 0, 0, 0], ["Al", "2b", 0, 0, 0.5], ["Al", "4d", 0, 0.5, 0.25]]}}, "measured": ["Measured at an unlisted temperature: a = 3.841 Å and c = 8.540 Å (Condron et al., Inorganic Chemistry, 2003; COD 4312726). The relaxed volume is 3.1% larger."], "notes_on_the_results": {"notes": ["Relaxed TaAl₃: space group I4/mmm, 4 atoms in the primitive cell, 16.24 Å³ per atom, 6.70 g/cm³", "Neighbours: Ta has 12 Al (4 at 2.75 and 8 at 2.90 Å) [cuboctahedron]. Al1 has 4 Ta at 2.75 Å and 8 Al at 2.90 Å [cuboctahedron]. Al2 has 8 Al (4 at 2.75 and 4 at 2.90 Å) and 4 Ta at 2.90 Å [cuboctahedron]. The shortest Ta–Ta distance is 3.88 Å.", "Formation energy: −0.309 eV per atom, from bcc Ta (space group Im-3m) and fcc Al (space group Fm-3m).", "Magnetism: no moments survive from a start with parallel spins.", "Band gap (RPBE): none, as the valence and conduction bands overlap, by at least 0.52 eV. The density of states at the Fermi level, averaged over about 0.1 eV, is 0.18 per eV per atom."]}, "run_times": {"this_calculation": ["RPBE single point, 3 runs (4 atoms): from 3 s (147 k-points, spin-polarised) to 4 s (512 k-points, light settings) on 4 vCPUs (AMD EPYC), summing to 10 s.", "RPBE relaxation, 2 runs (4 atoms): 4 s (600 k-points, 6 steps) and 15 s (3,200 k-points, 5 steps) on 4 vCPUs (AMD EPYC).", "RPBE single point with band energies, 4 runs (4 atoms, 800 k-points): from 3 s (bands at 10 k-points) to 6 s (bands at 969 k-points) on 4 vCPUs (AMD EPYC), summing to 17 s.", "Together these used 3.1 vCPU-minutes."]}}